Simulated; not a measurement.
{"material": "amorphous Hf₂Si₂O₅N₂", "defect": "H in place of O", "method": "These results are calculated by density functional theory, in the hybrid HSE06 unless a key names another functional. The film is modelled by 6 periodic cells, with no surface, which were chosen from 12 for a low energy, a wide gap and few dangling bonds. First the learned potential PET-MAD-S 1.6 quenched them from the melt at about 70 K/ps, with springs to keep hot anions from pairing. r²SCAN then aged each by keeping whichever of over 100 local disturbances lowered it, and r²SCAN+rVV10 relaxed it to zero stress. Plain r²SCAN then relaxed its atoms once more. Each site is a random O atom of a cell. The film only relaxes about the defect, and isn't melted or annealed with it, so an impurity that was there during growth may be bonded otherwise. Our plane-wave PAW DFT code relaxed each charge at fixed volume and spin, first in r²SCAN (500 eV) from distorted starts and from the neighbouring charges' structures, and then in HSE06 (450 eV) from the best of those, at Γ. Spin–orbit coupling and zero-point motion are left out. Charged cells have Kumagai and Oba's correction, and vertical levels that of Gake et al., both in our own code, with the film's dielectric constants from perturbation theory in r²SCAN, at Γ in one to three of its cells.", "known_error": "In our tests, mostly on vacancies, H and main-group guests in oxides and nitrides, a site's thermodynamic level in HSE06 moved by 0.05 eV in VASP at the same structures (root mean square), by 0.2 in a cell four times as large, and by 0.2 with 60% more starts, which moved a mean of six sites by 0.1. Most hardly moved, and a few by 1 eV or more. Those starts moved HSE06's vertical levels by 0.4 eV, and formation energies in both HSE06 and r²SCAN by 0.2, apart from two sites in Si₃N₄. Where we compared them, HSE06's gaps of such cells lay from about 1.5 eV under measured ones (SiO₂ and AlN) to about 1 over (Nb₂O₅), so whether a level near an edge is in a real film's gap isn't settled.", "check_against_measurements": "We found no measured level of an identified defect in an amorphous nitride. In HSE06, eleven vertical levels in amorphous oxides were 0.9 eV from measured absorption, photoemission and detrapping energies (root mean square), which misses our bar of 0.6, though an absorption also has the attraction that these leave out. The error in a change was 1.2 eV, against 2.1 for predicting none. HSE06's thermodynamic levels in two silicate glasses failed against redox potentials in melts: under 80% of pairs were in order, and changes were worse than predicting none. A melt compensates each charge and these cells don't, and the errors follow the defect's charge, by about 1 eV for each unit.", "definitions": "A level is the Fermi level at which two relaxed charges are equal in energy, whatever barrier lies between them. A vertical level keeps the atoms of its first charge, and has no attraction between electron and hole. Each method's edges are its own highest filled and lowest empty levels of the same cell with nothing added. They can be tail states, and they and the film's own traps can lie on the miscoordinated atoms that a fast quench leaves. U is the level at which a charge gains an electron less that at which it loses one. It is given only at sites where every carrier is on or beside the defect, so its mean needn't be the difference of the mean levels. A carrier counts as spread if under about half of it lies in a sphere of 15 atoms' volume. So small a cell can't hold a shallow, hydrogen-like state. A state with no unpaired electron is spin-restricted. Each method has its own state of each charge, which is the lowest that it found, except that one with a spread carrier has to be 0.7 eV lower to count, and one with a carrier trapped elsewhere 0.5 eV. Charges that weren't tried can be lower, as the film itself can trap further carriers. A bond is any contact within 0.45 Å of the covalent radii's sum that no third atom bridges at over 80°. Formation energies have the Fermi level at the method's own valence edge, and exchange atoms with H₂ molecules and O₂ molecules. They leave out what the glass itself gained, where undoing the defect shows a gain. An atom's spin or share is that in its Voronoi cell.", "charges_tried": ["+1", "0", "−1"], "site": "5 of 6", "place_angstrom": [2.13, 4.4, -0.09], "bonds_of_the_O_that_was_there_in_r2scan": "Si at 1.64, Si at 1.67, Hf at 2.39 Å", "the_host_cells_atoms_by_number_of_bonds_in_r2scan": {"Hf": {"4": 2, "5": 2, "6": 10, "7": 6}, "N": {"3": 11, "4": 8, "5": 1}, "O": {"2": 23, "3": 24, "4": 3}, "Si": {"4": 20}}, "structure_before_relaxing_made_from_the_r2scan_host": {"lattice_angstrom": [[10.618, -0.481, -0.106], [-0.513, 11.614, -0.284], [-0.089, -0.256, 11.61]], "positions_angstrom": {"Hf1": [6.09, 10.87, 4.7], "Hf2": [5.88, 0.7, 11.68], "Hf3": [9.76, 3.67, 6.21], "Hf4": [1.76, 4.45, 9.17], "Hf5": [2.47, 8.96, 8.69], "Hf6": [9.91, 1.91, 2.24], "Hf7": [1.46, 0.13, 4.27], "Hf8": [2.86, 9.08, 4.97], "Hf9": [1.27, 7.53, 0.09], "Hf10": [4.61, 1.4, 3.72], "Hf11": [6.99, 8.47, 8.68], "Hf12": [1.08, 6.0, 3.4], "Hf13": [9.9, 6.25, 8.95], "Hf14": [1.81, 0.58, 9.73], "Hf15": [5.32, -0.4, 8.41], "Hf16": [8.43, -0.03, 9.3], "Hf17": [5.89, 6.72, 4.88], "Hf18": [1.42, 6.44, 6.51], "Hf19": [10.07, 9.62, 10.82], "Hf20": [10.38, 9.17, 7.0], "N21": [6.14, 7.63, 6.65], "N22": [10.36, 0.13, 10.39], "N23": [6.43, 0.44, 9.86], "N24": [4.68, 5.22, 5.79], "N25": [2.71, 1.22, 2.49], "N26": [1.7, 9.86, 3.48], "N27": [3.56, 3.17, 3.98], "N28": [1.33, 4.07, 2.5], "N29": [8.08, 9.82, 10.1], "N30": [0.23, 5.09, 7.69], "N31": [3.77, 3.9, 9.77], "N32": [4.62, 10.05, 6.0], "N33": [8.84, 2.13, 9.4], "N34": [4.44, 7.88, 3.98], "N35": [3.41, 7.6, 6.94], "N36": [6.13, 10.68, 0.53], "N37": [3.26, 1.52, 11.28], "N38": [-0.24, 3.24, 0.46], "N39": [10.15, 5.33, 4.83], "N40": [0.63, 1.97, 3.83], "O41": [10.26, 7.29, 3.1], "O42": [2.8, 5.41, 7.72], "O43": [8.35, 2.83, 2.98], "O44": [2.47, 7.1, 2.05], "O45": [5.02, 6.34, 1.87], "O46": [7.47, 2.22, 0.49], "O47": [5.77, 5.27, 11.04], "O48": [8.82, 7.84, 8.15], "O49": [6.4, 3.51, 9.19], "O50": [4.63, 1.17, 7.47], "O51": [4.69, 9.06, 8.51], "O52": [9.15, 0.14, 1.98], "O53": [9.87, 9.94, 2.9], "O54": [4.3, 8.8, 1.39], "O55": [5.83, 2.0, 2.27], "O56": [2.04, 4.97, 5.07], "O57": [7.78, 6.66, 4.2], "O58": [4.47, 3.91, 0.88], "O59": [8.12, 3.71, 7.21], "O60": [2.02, 1.0, 7.81], "O61": [5.23, 5.86, 8.55], "O62": [1.74, 7.43, 4.76], "O63": [2.45, 8.1, 10.43], "O64": [8.56, 4.93, 9.47], "O65": [5.99, 1.1, 5.02], "O66": [6.79, 4.5, 1.77], "O67": [7.2, 9.95, 3.24], "O68": [10.13, 1.73, 6.39], "O69": [0.36, 5.96, 1.21], "O70": [8.37, 9.26, 0.91], "O71": [1.72, 9.71, 6.63], "O72": [3.01, 10.9, 9.09], "O73": [3.08, 0.7, 5.34], "O74": [7.27, -1.31, 8.09], "O75": [9.26, 10.97, 7.5], "O76": [0.87, 5.91, 10.16], "O77": [10.39, 10.8, 5.43], "O78": [0.55, 10.12, 9.12], "O79": [3.05, 3.07, 6.58], "O80": [-0.44, 8.03, 10.62], "O81": [4.67, 10.92, 3.02], "O82": [0.99, 2.65, 9.65], "O83": [9.69, 7.99, 5.55], "O84": [0.76, 7.8, 7.92], "O85": [1.76, -0.21, 0.22], "O86": [0.51, 9.14, 1.12], "O87": [6.41, 8.04, 10.59], "O88": [8.33, -0.1, 5.69], "O89": [3.76, 11.34, 0.65], "Si90": [7.13, 2.93, 1.91], "Si91": [9.35, 6.81, 4.5], "Si92": [3.2, 1.47, 6.83], "Si93": [5.55, 5.13, 0.95], "Si94": [10.17, 1.83, 10.39], "Si95": [4.04, 7.54, 2.38], "Si96": [8.38, 10.25, 2.23], "Si97": [0.35, 9.21, 2.73], "Si98": [4.81, 8.63, 6.88], "Si99": [9.75, 0.18, 6.35], "Si100": [8.0, 3.52, 8.86], "Si101": [7.07, 9.29, 11.37], "Si102": [0.84, 4.42, 0.93], "Si103": [4.27, 6.06, 7.24], "Si104": [4.78, 10.32, 1.49], "Si105": [3.4, 3.22, 11.27], "Si106": [2.08, 2.71, 3.21], "Si107": [3.43, 4.12, 5.36], "Si108": [5.3, 4.61, 9.61], "Si109": [2.92, 0.67, 0.92], "H110": [2.13, 4.4, -0.09]}}, "gap_in_hse06_ev": 4.62, "gap_in_r2scan_ev": 3.65, "levels": [{"charges": "+1/0", "above_valence_edge_in_hse06_ev": 3.06, "below_conduction_edge_in_hse06_ev": 1.56, "above_valence_edge_in_r2scan_ev": 2.32, "notes_on_hse06": ["Here the spin changes on the atoms beside the H, and hardly on the H itself."]}, {"charges": "0/−1", "above_valence_edge_in_hse06_ev": 2.41, "below_conduction_edge_in_hse06_ev": 2.21, "above_valence_edge_in_r2scan_ev": 1.85, "notes_on_hse06": ["Here the spin changes on the atoms beside the H, and hardly on the H itself."]}, {"charges": "+1/−1", "above_valence_edge_in_hse06_ev": 2.74, "below_conduction_edge_in_hse06_ev": 1.88, "above_valence_edge_in_r2scan_ev": 2.09}], "vertical_levels": [{"from_charge": "0", "to_charge": "+1", "above_valence_edge_in_hse06_ev": 0.63, "below_conduction_edge_in_hse06_ev": 3.99}, {"from_charge": "0", "to_charge": "−1", "above_valence_edge_in_hse06_ev": 3.76, "below_conduction_edge_in_hse06_ev": 0.86}, {"from_charge": "−1", "to_charge": "0", "above_valence_edge_in_hse06_ev": 1.15, "below_conduction_edge_in_hse06_ev": 3.47}], "u_by_charge_in_hse06_ev": {"0": -0.65}, "states_in_hse06": [{"charge": "+1", "unpaired_electrons": 0, "lowest_of_the_charges_tried_at_fermi_levels": "below 2.74 eV", "formation_energy_in_hse06_ev": 2.84, "formation_energy_in_r2scan_ev": 3.66, "correction_included_in_hse06_ev": 0.04, "bonds_of_the_added_H": "Si at 1.46 Å", "other_minima": [{"uncorrected_energy_over_this_in_hse06_ev": 0.05, "unpaired_electrons": 0}], "unpaired_electrons_tried_in_either_method": [0], "starts": {"HSE06": 2, "r²SCAN": 7}, "largest_force_ev_per_angstrom": 0.029, "relaxed_positions_of_atoms_that_moved_over_0.15_angstrom": {"Hf3": [9.78, 3.78, 6.33], "Hf11": [6.83, 8.38, 8.76], "Hf20": [10.47, 9.33, 6.91], "N21": [5.88, 7.4, 6.7], "N28": [1.4, 4.21, 2.3], "N30": [0.29, 5.16, 7.86], "N37": [3.56, 1.35, 11.23], "N38": [-0.24, 3.35, 0.35], "N39": [10.11, 5.44, 4.95], "N40": [0.67, 2.08, 3.69], "O45": [5.0, 6.28, 2.04], "O48": [8.47, 7.47, 8.19], "O49": [6.44, 3.54, 9.33], "O59": [8.17, 3.85, 7.37], "O63": [2.36, 7.85, 10.33], "O64": [8.73, 4.79, 9.72], "O69": [0.16, 6.1, 1.39], "O76": [1.23, 5.23, 10.94], "O80": [-0.35, 7.88, 10.59], "O83": [9.59, 8.14, 5.61], "Si102": [0.73, 4.66, 0.77], "Si105": [3.45, 3.04, 11.33], "Si106": [2.11, 2.82, 3.05], "H110": [2.15, 3.5, 0.13]}}, {"charge": "0", "unpaired_electrons": 1, "carriers": "on or beside the defect", "formation_energy_in_hse06_ev": 5.9, "formation_energy_in_r2scan_ev": 5.97, "bonds_of_the_added_H": "Si at 1.48 Å", "shortest_new_or_shortened_unbridged_contacts_between_the_films_cations": ["Hf2–Si105 at 3.11 Å"], "atoms_with_most_spin": [{"atom": "Si105", "spin": 0.41, "from_the_added_atom_angstrom": 2.5, "bonds": "O at 1.65, N at 1.66, N at 1.70, Hf at 3.11 Å"}, {"atom": "Hf2", "spin": 0.21, "from_the_added_atom_angstrom": 5.5, "bonds": "N at 1.92, O at 2.00, N at 2.14, O at 2.28, O at 2.40, Si at 3.11 Å"}, {"atom": "N37", "spin": 0.13, "from_the_added_atom_angstrom": 2.9, "bonds": "Si at 1.66, Si at 1.70, Hf at 2.17 Å"}], "other_minima": [{"uncorrected_energy_over_this_in_hse06_ev": 0.36, "unpaired_electrons": 1, "carriers": "some trapped elsewhere in the film"}], "unpaired_electrons_tried_in_either_method": [1], "starts": {"HSE06": 2, "r²SCAN": 13}, "largest_force_ev_per_angstrom": 0.029, "relaxed_positions_of_atoms_that_moved_over_0.15_angstrom": {"Hf2": [6.12, 0.72, 11.75], "N21": [6.03, 7.53, 6.69], "N37": [2.88, 1.56, 11.3], "O46": [7.67, 2.26, 0.63], "O58": [4.25, 4.02, 0.91], "O89": [3.85, 11.48, 0.6], "Si105": [3.92, 2.85, 11.18], "H110": [2.07, 4.54, 0.01]}}, {"charge": "−1", "unpaired_electrons": 0, "carriers": "on or beside the defect", "lowest_of_the_charges_tried_at_fermi_levels": "above 2.74 eV", "formation_energy_in_hse06_ev": 8.31, "formation_energy_in_r2scan_ev": 7.83, "correction_included_in_hse06_ev": 0.19, "bonds_of_the_added_H": "Si at 1.47, Hf at 2.47 Å", "shortest_new_or_shortened_unbridged_contacts_between_the_films_cations": ["Hf2–Si105 at 2.82 Å"], "unpaired_electrons_tried_in_either_method": [0, 2], "starts": {"HSE06": 1, "r²SCAN": 18}, "largest_force_ev_per_angstrom": 0.034, "relaxed_positions_of_atoms_that_moved_over_0.15_angstrom": {"Hf2": [6.15, 0.83, 11.71], "N21": [6.02, 7.51, 6.7], "N37": [2.75, 1.61, 11.32], "O43": [8.4, 3.03, 3.06], "O45": [4.97, 6.46, 1.77], "O46": [7.68, 2.36, 0.64], "O54": [4.13, 8.93, 1.37], "O58": [4.19, 4.04, 0.9], "O66": [6.62, 4.57, 1.86], "O85": [1.77, -0.36, 0.28], "O89": [3.85, 11.54, 0.59], "Si90": [7.17, 3.07, 2.01], "Si93": [5.38, 5.13, 0.96], "Si105": [4.08, 2.68, 11.2], "H110": [2.07, 4.54, -0.01]}}]}